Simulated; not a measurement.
{"formula": "Ti7Ga2", "space_group": "P-3m1", "property": "magnetocrystalline anisotropy and orbital moments", "method": {"name": "r²SCAN with spin–orbit coupling, in the projected form, by second variation, summed by tetrahedra", "program": "dft", "known_error": "On 20 ferromagnetic metals in our tests, given their measured structures and orders, it had the measured easy direction for 16 and the anisotropy constant within a factor of two for 10, but another order can reverse its sign. r²SCAN has no unique form for spins that can tilt. On 60 random magnets with small cells, in the DFT code but with smearing, older PAW data and coarser k-meshes, the spin–orbit part in its multicollinear form, which we trust less, differed from the projected form's by a median of 21%, and had the other sign for 6. In the projected form, second variation came within 10% of self-consistent runs for 56 of the 58 of those that had both."}, "notes": ["The anisotropy is for 0 K, and includes the dipolar energy. We haven't tested the orbital moments against measurements."], "caution": "The crystal's structure or ground state is in some doubt; see the notes after the results.", "structure": {"cell": {"a": 4.51, "c": 8.432}, "sites": [["Ti", "1a", 0, 0, 0], ["Ti", "2c", 0, 0, 0.3336], ["Ti", "2d", "1/3", "2/3", 0.182], ["Ti", "2d", "1/3", "2/3", 0.5273], ["Ga", "2d", "1/3", "2/3", 0.8519]], "relaxed_in": "r²SCAN", "starting_structure": "a calculated one from the Alexandria database"}, "values": {"anisotropy_constant_MJ_per_m3": 0.0089, "anisotropy_energy_meV_per_magnetic_atom": 0.0014, "easy_axis": "c", "direction_is_clear_of_the_k_point_error": true, "spin_magnetisation_T": 0.12, "orbital_moments_μB": {"spins along c": {"Ti2": -0.011, "Ti3": -0.008, "Ti4": -0.006}, "spins along a": {"Ti2": -0.011, "Ti3": -0.004, "Ti4": -0.006}}}, "ground_state": {"method": "r²SCAN", "program": "dft", "energy_above_hull_meV_per_atom": 46, "magnetic_order": "ferrimagnetic", "kind_of_order_is_decided_in_this_method": false}, "notes_on_the_results": {"notes": ["In the calculated order, spins are parallel out to 2.81 Å, and opposed in all of the Ti2–Ti4 pairs at 2.86 Å and in none of the Ti2–Ti3 pairs at 2.90 Å. An element's sites are numbered as they come in the structure. The real crystal's pattern can be another.", "Spin–orbit coupling is added to the collinear state by second variation. In r²SCAN the spin moments within atomic spheres are Ti1 0.10, Ti2 0.64, Ti3 0.31, Ti4 −0.44 μB.", "The easy axis is c. Spins at right angles to it, along a, cost 0.0014 meV per magnetic atom more, so K = 0.0089 MJ/m³, to within about 0.0003 from the k-points and how they are summed.", "In meV per magnetic atom, the energy along a less that along c is made of +0.0015 from spin–orbit coupling in second variation with smearing, −0.0001 from removing the smearing and +0.0000 from the dipolar fields between the atoms (without a sample's shape). Half the change in each element's spin–orbit energy is Ti +0.0007, Ga +0.0008. That splits what two elements cause together equally between them, and would add up to the first part if second order were exact.", "Orbital moments are means over a site's atoms, projected on orthogonalised (Löwdin) atomic orbitals, in second variation, and positive where parallel to the atom's spin.", "The anisotropy field 2|K|/M would be 0.190 T and the hardness 0.90, but no field, magnetic hardness or energy product is given as a value where μ₀M is under 0.2 T.", "The dipolar part is summed over the spin density of the run without spin–orbit coupling. It leaves out each atom's field on itself, taking an atom to be all the points that lie nearest to it.", "In its projected form, r²SCAN sees the spin density only along the direction that is being tested, so a tilt of the spins away from that direction has no exchange field.", "The finest k-mesh has 2,560 points. The directions' energies are summed on it by tetrahedra, which have no smearing but converge more slowly with the k-mesh. The density, the spin and orbital moments and the elements' shares have a Gaussian smearing of 0.1 eV. The PAW data and the cutoff, of 396 eV, are the defaults of the DFT code.", "The remaining notes are on the crystal's structure and ground state.", "The magnetic order is undecided, since the lowest states are too close to rank with confidence. DFT often gives a metal weak moments that the real one lacks, so this one's may not be real."]}, "run_times": {"this_property": ["r²SCAN single point (9 atoms, 320 k-points, spin-polarised): 21 s on 4 vCPUs (Intel Xeon).", "NumPy and SciPy, dipolar sum over the spin density: 6 s on 4 vCPUs (Intel Xeon).", "r²SCAN single point with force-theorem magnetic anisotropy, continued from the converged state (9 atoms, 320 k-points, 2,560-point k-mesh for the non-self-consistent bands, spin-polarised): 2.6 min on 4 vCPUs (Intel Xeon).", "Together these used 12 vCPU-minutes."]}}